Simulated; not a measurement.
{"formula": "PuO2Cl2", "space_group": "Pnma", "property": "magnetic ground state among collinear orders", "method": {"name": "r²SCAN+U (U = 1 eV on Pu)", "program": "dft", "known_error": "Our tests don't give its error for the magnetic order of a compound of Np or Pu, and it can choose the wrong order, or give one to a crystal that really has none."}, "notes": ["The moments are spins alone, and a site's is that within a sphere whose radius is about 0.4 of its atom's shortest bond.", "A label such as O1 counts that element's sites, in the structure's order.", "The values with spin–orbit coupling rest on a further run, with no atom moved and the spins started along c. All the others leave it out. A small change in an actinide's spin doesn't show that the coupling matters little.", "The moments on plutonium are the spins alone, without the orbital moment, which opposes the spin and is usually as large or larger. The real moments on plutonium, and their order, may be quite different, or they may vanish."], "caution": "Some of these results are doubtful; see the notes after them.", "values": {"magnetic_order": "ferromagnetic", "kind_of_order_is_decided_in_this_method": true, "net_moment_μB_per_formula_unit": 2.0, "magnetisation_T": 0.22, "site_moments_μB": {"Pu": 1.62, "O1": -0.13, "O2": -0.11}, "with_spin_orbit": {"sizes_of_spin_moments_μB": {"Pu": 1.5}, "net_spin_moment_μB_per_formula_unit": 1.88}, "without_it_on_the_same_k_points": {"sizes_of_spin_moments_μB": {"Pu": 1.62}, "net_spin_moment_μB_per_formula_unit": 2.0}, "list_of_orders": [{"order": "parallel spins", "energy_meV_per_magnetic_atom": 0}, {"order": "spins opposed in 1/4 of the Pu–Pu pairs at 4.40 Å, none at 5.82 Å and none at 6.25 Å", "energy_meV_per_magnetic_atom": 0.5}, {"order": "spins opposed in 1/4 of the Pu–Pu pairs at 4.40 Å, all at 5.82 Å and half at 6.25 Å", "energy_meV_per_magnetic_atom": 0.6}, {"order": "spins opposed in 1/4 of the Pu–Pu pairs at 4.40 Å, none at 5.82 Å and all at 6.25 Å", "energy_meV_per_magnetic_atom": 0.6}, {"order": "spins opposed in all of the Pu–Pu pairs at 4.40 Å, none at 5.82 Å and all at 6.25 Å", "energy_meV_per_magnetic_atom": 2.1}]}, "structure": {"cell": {"a": 5.815, "b": 8.432, "c": 8.841}, "sites": [["Pu", "4c", 0.0516, 0.25, 0.0627], ["Cl", "8d", 0.2041, 0.5525, 0.1169], ["O", "4c", 0.26, 0.25, 0.9265], ["O", "4c", 0.342, 0.25, 0.2936]], "relaxed_in": "r²SCAN+U (U = 1 eV on Pu)", "starting_structure": "a guess, made by putting other elements into another crystal's structure, and relaxing or resizing it with learned potentials"}, "ground_state": {"method": "r²SCAN+U", "program": "dft", "energy_above_hull_meV_per_atom": 28}, "notes_on_the_results": {"notes": ["By their coarse meshes of k-points, the list's energies can be several meV off.", "This is the lowest state found from 13 collinear starts. The list's distances and energies, per Pu, are from rougher runs with fewer k-points, on the structure relaxed from parallel spins. With the full k-points, and relaxed only where that promised a gain, the best other state lies 0.5 meV per Pu higher. The list leaves out further states, from +1.0 up.", "The electrons with a U may settle in several states, and this is the lowest that a search found in this cell."]}}